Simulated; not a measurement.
{"formula": "Cs2TeOF4", "space_group": "Cmcm", "property": "Seebeck coefficient against doping and temperature", "of": {"carriers": "holes"}, "method": {"name": "Boltzmann equation at a constant relaxation time, on HSE06's bands with spin–orbit coupling", "program": "The DFT code and BoltzTraP2 26.3.1", "known_error": "In our only tests with gaps over 1 eV in r²SCAN, on three oxides and TiCoSb, whose gaps reach 2.2 eV, it fell short of all 14 measured coefficients, typically by a third. Our tests had bands that were fitted to HSE06's levels at fewer k-points."}, "notes": ["Each mass is that of one parabolic band with as many holes and the same conductivity or Seebeck coefficient.", "The values without an axis are for grains of all orientations side by side.", "While one sign of carrier conducts, the coefficient depends on how the relaxation time changes with energy, and not on its length. The second set of values has scattering in proportion to the density of states, which in doped crystals missed measurements by more, nearly always falling short, and sometimes had the wrong sign.", "Doping only moves the Fermi level in the static crystal's bands, which is crude at 10²¹ per cm³. Phonon drag and polarons are left out, and whether the crystal can be so doped or so heated isn't calculated.", "The remaining notes are on the crystal's structure and ground state.", "The gap of a halide in r²SCAN is typically 25 to 35% too narrow, by our tests."], "caution": "Some of these results are doubtful; see the notes after them.", "structure": {"cell": {"a": 6.692, "b": 14.465, "c": 7.241}, "sites": [["Cs", "4c", 0, 0.0597, 0.25], ["Cs", "4c", 0, 0.741, 0.25], ["Te", "4c", 0, 0.3927, 0.25], ["O", "4c", 0, 0.2684, 0.25], ["F", "16h", 0.2242, 0.3901, 0.0507]], "relaxed_in": "r²SCAN", "starting_structure": "a measured one from the Crystallography Open Database"}, "values": {"net_doping_per_cm3": [1e+18, 1e+19, 1e+20, 1e+21], "seebeck_coefficient_microvolt_per_K": {"300 K": [811, 612, 414, 212], "600 K": [845, 646, 448, 247], "900 K": [874, 676, 477, 278]}, "seebeck_coefficient_with_scattering_by_density_of_states_microvolt_per_K": {"300 K": [821, 622, 425, 235], "600 K": [868, 670, 471, 272], "900 K": [884, 685, 487, 287]}, "seebeck_coefficient_by_axis_microvolt_per_K": {"a": {"300 K": [811, 612, 414, 214], "600 K": [858, 660, 461, 262], "900 K": [891, 693, 494, 296]}, "b": {"300 K": [835, 637, 438, 236], "600 K": [845, 647, 448, 246], "900 K": [859, 660, 462, 261]}, "c": {"300 K": [808, 609, 411, 208], "600 K": [831, 633, 434, 232], "900 K": [857, 658, 460, 260]}}, "conductivity_over_relaxation_time_1e18_per_ohm_m_s": {"300 K": [0.0014, 0.014, 0.14, 1.3], "600 K": [0.00091, 0.0091, 0.09, 0.86], "900 K": [0.00071, 0.0071, 0.071, 0.68]}, "conductivity_over_relaxation_time_by_axis_1e18_per_ohm_m_s": {"a": {"300 K": [0.0019, 0.019, 0.19, 1.8], "600 K": [0.0013, 0.013, 0.13, 1.2], "900 K": [0.0011, 0.011, 0.11, 1.1]}, "b": {"300 K": [0.00022, 0.0022, 0.022, 0.21], "600 K": [0.00015, 0.0015, 0.015, 0.15], "900 K": [0.00012, 0.0012, 0.012, 0.11]}, "c": {"300 K": [0.0022, 0.022, 0.22, 2.0], "600 K": [0.0013, 0.013, 0.13, 1.2], "900 K": [0.00094, 0.0094, 0.094, 0.89]}}, "fermi_level_below_the_valence_band_top_eV": {"300 K": [-0.2, -0.14, -0.08, -0.02], "600 K": [-0.44, -0.32, -0.2, -0.08], "900 K": [-0.69, -0.51, -0.33, -0.15]}, "conductivity_mass_in_electron_masses": {"300 K": [20, 20, 20, 21], "600 K": [31, 31, 31, 33], "900 K": [40, 40, 40, 41]}, "seebeck_mass_in_electron_masses": {"300 K": [12, 12, 12, 11], "600 K": [7.6, 7.6, 7.5, 7.2], "900 K": [6.4, 6.4, 6.3, 6.2]}, "highest_power_factor_over_relaxation_time_1e10_W_per_m_K2_s": {"300 K": 6.0, "600 K": 5.3, "900 K": 5.3}, "doping_at_that_power_factor_per_cm3": {"300 K": 1e+21, "600 K": 1e+21, "900 K": 1e+21}, "seebeck_coefficient_at_that_power_factor_microvolt_per_K": {"300 K": 212, "600 K": 247, "900 K": 278}, "gap_of_these_bands_eV": 6.57}, "ground_state": {"method": "r²SCAN", "program": "dft", "energy_above_hull_meV_per_atom": 0, "magnetic_order": "none"}, "notes_on_the_results": {"notes": ["The holes are so heavy that they may hop rather than move in bands, which the calculation assumes.", "HSE06's levels were calculated at every k-point. A rough fit to them, from r²SCAN's bands, served only to choose the first of those k-points.", "The bands have a gap of 6.57 eV, against a gap of 5.61 eV in r²SCAN with spin–orbit coupling.", "Within 0.3 eV of their top, the valence bands have maxima at the zone-boundary point k = (0.5, 0.5, 0) (one valley), at the zone-boundary point k = (0, 1, 0.5) (one valley, shared by 2 bands, 0.01 eV lower), at the zone-boundary point k = (0.5, 0.5, 0) (one valley, 0.01 eV lower), at the zone-boundary point k = (0, 1, 0) (one valley, shared by 2 bands, 0.15 eV lower) and further off at other points. Here k is in the reciprocal axes of the conventional cell. Valleys with a barrier of under 15 meV between them count as one. Where two bands cross, the interpolation can make the crossing look like a valley.", "The sums count the calculated bands' states within 1.2 eV of the band edges, with BoltzTraP2's limit on the Fermi function's argument (fd._FD_XMAX) set to 60. For the second set, our script finds the mean squared velocity at each energy in bins of 0.005 meV, on up to eight randomly shifted k-meshes.", "BoltzTraP2 interpolated the bands from 129 k-points that symmetry leaves distinct, and misses further points near the edges by about 1 meV. As a check, the sums were repeated with those further points in the interpolation, with other random shifts. That changes the given tables of Seebeck coefficients and conductivities by 1% or less, with a coefficient's size taken as at least 86 μV/K and at most 500.", "The highest power factor is sought among the dopings of 10¹⁷ to 10²¹ per cm³ that give the coefficient the carriers' own sign, and leave the Fermi level within 0.5 eV of the gap. At 300, 600 and 900 K it is still rising at one of those limits."]}, "run_times": {"this_property": ["r²SCAN+SOC single point with band energies, 6 runs (16 atoms, 36 k-points): from 8 s (bands at 9 k-points) to 61 s (bands at 95 k-points) on 16 vCPUs, summing to 2.5 min.", "Gaussian-process model of a hybrid's correction to the bands, 5 runs: 1 to 2 s each on 4 vCPUs (AMD EPYC), summing to 8 s.", "HSE06+SOC single point with band energies, 8 runs (16 atoms, 3×3×3 k-mesh, light settings): from 62 s (bands at 6 k-points) to 2.0 min (bands at 9 k-points) on 32 vCPUs (Intel Xeon), summing to 11 min.", "HSE06+SOC single point with band energies, 4 runs (16 atoms, 3×3×3 k-mesh, light settings): from 4.5 min to 9.2 min (both of those: bands at 45 k-points) on 32 vCPUs (Intel Xeon), summing to 28 min.", "BoltzTraP2, band interpolation and Boltzmann transport, 2 runs (16 atoms, 12 bands): 18 s (129 irreducible k-points) and 19 s (161 irreducible k-points) on 4 vCPUs (AMD EPYC).", "BoltzTraP2, band interpolation and search for valleys (16 atoms, 12 bands, 129 irreducible k-points): 3 s on 4 vCPUs (AMD EPYC).", "Together these used 22 vCPU-hours."]}}